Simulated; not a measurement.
{"formula": "Y3Rh2Cu", "space_group": "P-3m1", "property": "orbital make-up of the electronic states", "method": {"name": "r²SCAN, with Löwdin's projections of the states", "program": "our DFT code", "known_error": "In our tests on 61 crystals, our DFT code and VASP agreed within 0.05 eV on a centre and 1 point on a share nine times in ten, but another choice of orbitals often changes a share by 10 to 60% of itself, and typically moves a centre by 0.1 eV, or by 0.3 for an early metal's d and 0.7 for a metal's p."}, "notes": ["Our DFT code projects the states on free atoms' orbitals, made orthogonal by Löwdin's method, and our own script averages over energy, so counts and shares are approximate.", "A shell's centre is the mean energy of the middle 80% of its filled states, over all its element's atoms, and its marks are the means around their 10% and 90% points. Its count includes its share of the bonds, so a formally empty shell has one too.", "Energies are from the Fermi level, and states are counted down to −12 eV, or −17 for Y 4d. A shell may have gaps between its marks, so its centre is a mean and needn't be a level. Weight in a distant band can pull a mark far out, and the centre too.", "Densities of states are of both spins, and are converged to about 5%, except beside narrow peaks and in dips. Those at the Fermi level are averaged over about 0.1 eV, so beside a steep edge they take in its tail.", "The rest of the states lies in shells that aren't named, such as most elements' outer s, or in no orbital, as between the atoms. Most metals' empty p shells aren't projected on, so their neighbours' counts and shares take in part of that weight.", "The d shell of Y is wide enough to take in part of the neighbours' states, so its weight in the filled states and at the Fermi level can be too high."], "structure": {"cell": {"a": 4.847, "c": 11.913}, "sites": [["Y", "2c", 0, 0, 0.2476], ["Y", "2d", "1/3", "2/3", 0.0817], ["Y", "2d", "1/3", "2/3", 0.5835], ["Rh", "1a", 0, 0, 0], ["Rh", "1b", 0, 0, 0.5], ["Rh", "2d", "1/3", "2/3", 0.833], ["Cu", "2d", "1/3", "2/3", 0.3313]], "relaxed_in": "r²SCAN", "starting_structure": "a calculated one from the Alexandria database"}, "values": {"filled_shells": {"Y 4d": {"electrons_per_atom": 2.1, "centre_eV": -2.35, "lower_mark_eV": -3.9, "upper_mark_eV": -0.5}, "Rh 4d": {"electrons_per_atom": 8.4, "centre_eV": -2.42, "lower_mark_eV": -3.4, "upper_mark_eV": -1.5}, "Cu 3d": {"electrons_per_atom": 9.7, "centre_eV": -3.22, "lower_mark_eV": -3.6, "upper_mark_eV": -2.4}}, "states_at_the_fermi_level_per_eV_per_atom": 0.47, "mean_states_per_eV_per_atom_in_ranges_from_the_fermi_level": {"−1.5 to 0 eV": 0.51, "−0.3 to 0 eV": 0.52, "0 to 0.3 eV": 0.52, "0 to 1.5 eV": 0.68}, "shares_at_the_fermi_level_percent": {"Y 4d": 53, "Rh 4d": 19, "Cu 3d": 3, "the rest": 24}, "states_at_the_fermi_level_per_eV_per_atom_of_its_element": {"Y 4d": 0.5, "Rh 4d": 0.27, "Cu 3d": 0.094}}, "ground_state": {"method": "r²SCAN", "program": "our DFT code", "energy_above_hull_meV_per_atom": 17, "magnetic_order": "none"}, "notes_on_the_results": {"notes": ["Within 1.5 eV of the Fermi level the density of states, per eV and atom and averaged over about 0.1 eV, is highest (1.05) at the upper end of that range. Within 1.5 eV of the Fermi level it is lowest (0.30) at −0.60 eV."]}, "run_times": {"this_property": ["Our DFT code, r²SCAN single point with density of states (12 atoms, 243 k-points, 1,536-point k-mesh for the density of states): 27 s on 16 vCPUs (AMD EPYC)."]}}